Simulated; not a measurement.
{"formula": "Ni3AuZn2", "space_group": "P4/mmm", "property": "orbital make-up of the electronic states", "method": {"name": "r²SCAN, with Löwdin's projections of the states", "program": "our DFT code", "known_error": "In our tests on 61 crystals, our DFT code and VASP agreed within 0.05 eV on a centre and 1 point on a share nine times in ten, but another choice of orbitals often changes a share by 10 to 60% of itself, and typically moves a centre by 0.1 eV, or by 0.3 for an early metal's d and 0.7 for a metal's p."}, "notes": ["Our DFT code projects the states on free atoms' orbitals, made orthogonal by Löwdin's method, and our own script averages over energy, so counts and shares are approximate.", "A shell's centre is the mean energy of the middle 80% of its filled states, over all its element's atoms, and its marks are the means around their 10% and 90% points. Its count includes its share of the bonds, so a formally empty shell has one too.", "In our tests against measurement (in arXiv:1505.05245 and arXiv:2007.11150), r²SCAN put the d states of Zn and Cd 1.6 to 3.2 eV too high.", "Energies are from the Fermi level, and states are counted down to −12 eV, or −17 for Zn 3d. A shell may have gaps between its marks, so its centre is a mean and needn't be a level. Weight in a distant band can pull a mark far out, and the centre too.", "Densities of states are of both spins, and are converged to about 5%, except beside narrow peaks and in dips. Those at the Fermi level are averaged over about 0.1 eV, so beside a steep edge they take in its tail.", "The rest of the states lies in shells that aren't named, such as most elements' outer s, or in no orbital, as between the atoms. Most metals' empty p shells aren't projected on, so their neighbours' counts and shares take in part of that weight.", "These states are calculated without spin–orbit coupling, which would split Au 5d."], "values": {"filled_shells": {"Ni 3d": {"electrons_per_atom": 9.0, "centre_eV": -1.55, "lower_mark_eV": -3.4, "upper_mark_eV": -0.6}, "Au 5d": {"electrons_per_atom": 9.7, "centre_eV": -4.73, "lower_mark_eV": -6.4, "upper_mark_eV": -2.0}, "Zn 3d": {"electrons_per_atom": 10.0, "centre_eV": -7.38, "lower_mark_eV": -7.8, "upper_mark_eV": -6.7}}, "states_at_the_fermi_level_per_eV_per_atom": 0.4, "mean_states_per_eV_per_atom_in_ranges_from_the_fermi_level": {"−1.5 to 0 eV": 1.72, "−0.3 to 0 eV": 0.38, "0 to 0.3 eV": 0.46, "0 to 1.5 eV": 0.36}, "shares_at_the_fermi_level_percent": {"Ni 3d": 63, "Au 5d": 5, "Zn 3d": 1, "the rest": 31}, "states_at_the_fermi_level_per_eV_per_atom_of_its_element": {"Ni 3d": 0.5, "Au 5d": 0.12, "Zn 3d": 0.01}}, "structure": {"cell": {"a": 2.831, "c": 9.238}, "sites": [["Ni", "1a", 0, 0, 0], ["Ni", "2g", 0, 0, 0.3088], ["Au", "1d", 0.5, 0.5, 0.5], ["Zn", "2h", 0.5, 0.5, 0.1577]], "relaxed_in": "r²SCAN", "starting_structure": "a calculated one from the Alexandria database"}, "ground_state": {"method": "r²SCAN", "program": "our DFT code", "energy_above_hull_meV_per_atom": 49, "magnetic_order": "none"}, "notes_on_the_results": {"notes": ["Within 1.5 eV of the Fermi level the density of states, per eV and atom and averaged over about 0.1 eV, is highest (2.85) at the lower end of that range. Within 1.5 eV of the Fermi level it is lowest (0.27) at the upper end of that range."]}, "run_times": {"this_property": ["Our DFT code, r²SCAN single point with density of states (6 atoms, 676 k-points, 3,703-point k-mesh for the density of states): 32 s on 4 vCPUs (AMD EPYC)."]}}